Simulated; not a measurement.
{"title": "A matched pair for the selective deposition of Ru: Ru(tmm)(CO)₃, with AcOH as the inhibitor, on H-terminated Si and on SiO₂", "precursor": "Ru(tmm)(CO)₃ [tricarbonyl(trimethylenemethane)ruthenium]", "inhibitor": "AcOH [acetic acid]", "co-reactant": "H₂ [hydrogen]", "series": ["Selective deposition: Ru(tmm)(CO)₃ [tricarbonyl(trimethylenemethane)ruthenium], after AcOH [acetic acid], on two surfaces. The first is each member in turn, and the second is amorphous SiO₂ with 4.1 OH per nm²", "Selective deposition: Ru(tmm)(CO)₃ [tricarbonyl(trimethylenemethane)ruthenium], after each inhibitor, on two surfaces. The first is Si(100)-(2×1), with one H on each dimer atom, and the second is amorphous SiO₂ with 4.1 OH per nm²"], "method": "Plane-wave PAW DFT, on periodic slabs. Learned potentials quenched any glass and proposed the poses and paths, and r²SCAN+rVV10 refined the lowest, so it gives the structures, bond lengths and charges. The other functionals' energies are single points on those structures, with hybrids only where the slab has a gap. A lower pose or path may exist, and only a few sorts of first reaction were searched. On a layer those were up to three sorts at what is left of the surface, and one attack on the inhibitor.", "known_errors": "Such calculations failed our test of whether they predict a measured selectivity. A kinetic rule, which we fixed beforehand, turned their energies into a call of growth on one surface, on the other, or with no selectivity. It was right for 22 of 50 published cases (44%), where always saying “no selectivity” is right for 25. Of the 25 selective cases it got 6 and had 3 backwards, and it called 9 of the other 25 selective. Where all the functionals agreed it was right for 19 of 38. On 24 further cases it got 11, as does that same guess. This tests the slabs, the energies and that rule together, and says nothing of any one energy's accuracy. The simpler comparisons of rates that are given here weren't tested themselves, and neither they nor the methods' agreement should be read as a forecast of whether or where a film grows. Each surface is one small, ideal patch, which is taken to stay as it is. A rate is that of the most reactive site that was found, however scarce, so a face with few such sites can seem as reactive as one with many. Steps, grain boundaries, dirt, later reactions, the precursor's decomposition in the gas and the growth of nuclei are left out, so a ratio of first steps' rates isn't a film's selectivity. This method's transition states missed our check against measurements: r²SCAN+rVV10 put 18 of 19, mostly of small molecules on silicon and metals, lower against the gas than experiments do, and was off by 0.38 eV on average (76% of their mean size, or 3.7 decades in a rate at 250 °C), and rev-vdW-DF2 by 0.30 eV (59%). A second check judged r²SCAN+rVV10's mean errors by pass marks that we fixed beforehand. Its measurements are mostly of small molecules, and its desorptions mostly of weakly bound ones, near 200 K. The 55 free-energy barriers to desorption from metals were 22% off, mostly too high, which passes, but is no better than guessing one value for all (rev-vdW-DF2 was 30% off, mostly too low, and misses). Without Au and Ag r²SCAN+rVV10's error is 32%, which would miss. The 31 on bare oxides and graphite were 18% off, which passes (rev-vdW-DF2 was 29% off, and misses). The 20 prefactors of desorption were 1.5 decades off, mostly too high, which only just passes, but is no better than guessing one value for all. The 16 free-energy barriers to a first reaction on metals were 26% off, mostly too low, which misses (rev-vdW-DF2 was 26% off, mostly too low, and misses). The 14 free-energy barriers to a layer's decomposition on metals were 51% off, mostly too high, which misses, and is no better than guessing one value for all (rev-vdW-DF2 was 50% off, and misses). The worst was four times too high, in a perfect layer that left its fragments no free site, and 3 more layers gave no value. The 10 chances that a precursor reacts at a collision were 4.2 decades off, too high in 8, which misses, and is no better than guessing one value for all (rev-vdW-DF2 was 4.0 decades off, too high in 8, and misses). About half of those references are our estimates from the dose that saturates a face, whereas the calculation is for its best site. The 12 chances that H₂ or CH₄ reacts at a collision with a metal were 1.6 decades off, too high in 12, which passes (rev-vdW-DF2 was 1.0 decades off, too high in 10, and passes). The 43 full layers' densities were 27% off, which misses. On metals the outcome was right for 42 of 43 molecules that react on heating, and 18 of 27 that leave whole, which misses. Another 5 of its slowest cases hadn't ended. No rate was checked for a precursor of Mo, Ru or Hf, on a native oxide, or for any precursor on a layer. Our H-terminated Si(100) is taken to keep all its H, but a dimer's loss of H₂ costs only 2.2 eV on average in r²SCAN+rVV10. So a hot face has some bare dimers, whose reactions are left out, and can outweigh those that are given. The SiO₂ slab isn't in its lowest form. The values here count from the slab as it was prepared, unless they say otherwise.", "definitions": "Energies are electronic ones, in eV, with no zero-point term. A binding energy, a top and a reaction energy count from the surface and the molecule apart, and are negative where they lie lower. A reaction's top is its highest saddle, or what stands in for one, and its products may lie higher still. Its barrier is that top above the whole molecule's bound state, as it's given. No barrier was searched between that state and the gas or a path's start, so the desorption barrier is taken as the binding's size. A reaction's values are those of the site where its path was followed, and its product may lie lower at another. A table of the fastest reaction's rates takes each method's own fastest at each temperature. But on a layer each reaction's way in from the gas was followed too, and gives the top where it's the harder step. A layer's loss counts from the intact layer, with any co-reactant apart. It's that of one of the better-held molecules, so a weaker one may go sooner, and the last ones later. A method that has no value for it is given r²SCAN+rVV10's in the fates. Those and the uptakes are a freshly dosed layer's, before any co-reactant. A star marks what is bound to the surface, and ·H a molecule or ligand that has taken up a hydrogen.", "rates": {"about": "Rates are by transition-state theory, from each named method's energies on r²SCAN+rVV10's structures, with a value for each temperature. The spread is the range of the methods' logarithms. rev-vdW-DF2 and optB88-vdW are close kin, so their agreement shows little. Gases are ideal, with their translation, rigid rotation, symmetry number and spin. Calculated vibrations are r²SCAN+rVV10's harmonic ones, of the whole molecule and of the surface's light atoms that it engages. A small imaginary one counts as real, and any under 50 cm⁻¹ is raised to that. Estimated vibrations come from a rule of ours, which turns a gas's rigid motions into soft vibrations and is fitted to calculated ones, so their prefactors are only typical ones. On 919 calculated states, most of them outside that fit, it misses the free energy's thermal part by 12% on average (about 13-fold in a rate at 280 °C), and by far more with bulky ligands, so it's shifted to match a like calculated state where there is one. For a bulky precursor that is bonded or reacting on an insulator's layer, that shift instead comes from fits of ours to how tightly its structure is held, made on about 4,000 calculated states. With each face left out in turn, they miss those states' thermal part by 5% on average (about threefold in a rate at 250 °C). They're less sure in the most crowded states, and at a top that is no saddle. Every site is taken to cover 0.2 nm², to match the calculated one, to ignore its neighbours and to trap each molecule that strikes it while it's empty. Desorption follows from that by detailed balance. “At once” marks a constant over kT/h, about 10¹³ s⁻¹, where this theory fails and no spread is given. A reaction's rate is how fast an unreacted site is converted for good, if that were its only reaction. A product can fall back until its by-product leaves, or until a further step uses it up, which is assumed to take a second. Only the time that a site spends unreacted is counted, so a rate can exceed that step's. A layer's group that leaves as a molecule counts as lost only once it's in the gas. The rate includes the wait for a molecule, so it can't exceed the collisions, and methods that all reach that limit may still differ on the barrier. Tunnelling, other conformers and a weakly bound molecule's free gliding are left out, so the spread isn't the whole error. These are single steps on an ideal face, and not rates of growth.", "celsius": [150, 250, 350], "pressures_Pa": {"precursor": 10, "inhibitor": 100, "co-reactant": 100}}, "surfaces": {"H-terminated Si": {"is": "Si(100)-(2×1), with one H on each dimer atom", "note": "This is the flat monohydride, whereas a wafer that was last cleaned in HF is rougher and richer in H.", "slab's_band_edges_from_the_vacuum_eV": {"r²SCAN+rVV10": {"highest_filled": -5.24, "lowest_empty": -3.56}, "HSE06-D3(BJ)": {"highest_filled": -5.49, "lowest_empty": -3.37}}}, "SiO₂": {"is": "amorphous SiO₂ with 4.1 OH per nm²", "note": "This is one patch of 1.5 nm² of one glass, whose sites differ from each other and from other patches'. It has strained small rings, and hollows about 5 Å deep.", "its_form_here": "These are the values of another form of the surface, 0.02 eV below the prepared one in r²SCAN+rVV10, to which it relaxed once a molecule was taken off.", "slab's_band_edges_from_the_vacuum_eV": {"r²SCAN+rVV10": {"highest_filled": -7.92, "lowest_empty": -1.73}, "HSE06-D3(BJ)": {"highest_filled": -8.86, "lowest_empty": -1.55}}}}, "precursor_on_the_clean_surfaces": {"H-terminated Si": {"cell": "1.18 nm², 80 atoms before the gas, 2×2 k-points and 540 eV", "whole_molecule": {"held_by": "no bond or hydrogen bond, going by distances", "shortest_distances_Å": {"its C to the face's H": 2.86}, "binding_energy_eV": {"r²SCAN+rVV10": -0.39, "rev-vdW-DF2": -0.35, "optB88-vdW": -0.52, "HSE06-D3(BJ)": -0.49, "ωB97M-V": -0.49, "spread": "0.17 eV (44%)"}, "vibrations": "calculated", "desorption": {"log10_rate_constant_per_second": {"r²SCAN+rVV10": ["at once", "at once", "at once"], "rev-vdW-DF2": ["at once", "at once", "at once"], "optB88-vdW": [12.1, 13.0, "at once"], "HSE06-D3(BJ)": [12.4, "at once", "at once"], "ωB97M-V": [12.4, "at once", "at once"]}}}, "fastest_reaction_by_r²SCAN+rVV10_at_250_C": {"equation": "Si–H* + Ru(tmm)(CO)₃ → Si–Ru(CO)₃(tmm·H)*", "doubts": ["Some of these results are doubtful; see the notes after them."], "sort": "addition of the face's Si–H to its tmm ligand and its Ru", "lengths_at_its_top_Å": {"Si–H, parting": 1.78, "H–C, forming": 1.44, "Ru–Si, forming": 3.74}, "barrier_eV": {"rev-vdW-DF2": 1.53, "optB88-vdW": 1.59, "HSE06-D3(BJ)": 1.59}, "reaction_energy_eV": {"r²SCAN+rVV10": -1.5, "rev-vdW-DF2": -1.38, "optB88-vdW": -1.55, "HSE06-D3(BJ)": -1.73, "ωB97M-V": -1.71, "spread": "0.35 eV (23%)"}, "vibrations": "calculated and estimated", "log10_prefactor_per_second_at_250_C": 13.8, "notes_on_the_results": {"doubts": ["A constrained structure stands in for its transition state, so its rate is rough.", "Its reaction energy is that of a lower form of the product, to which no way was calculated."]}}, "other_reactions": [{"equation": "Ru(tmm)(CO)₃ → Ru(tmm)(CO)₂* + CO", "r²SCAN+rVV10": {"reaction_energy_with_the_by_product_in_the_gas_eV": 0.59}}]}, "SiO₂": {"cell": "1.45 nm², 101 atoms before the gas, 1×1 k-points and 540 eV", "whole_molecule": {"held_by": "1 hydrogen bond between its O and the face's H", "shortest_distances_Å": {"its O to the face's H": 2.04}, "bader_charge_of_the_bound_molecule_e": 0.04, "binding_energy_eV": {"r²SCAN+rVV10": -0.86, "rev-vdW-DF2": -0.73, "optB88-vdW": -1.06, "HSE06-D3(BJ)": -0.93, "ωB97M-V": -0.89, "spread": "0.33 eV (38%)"}, "vibrations": "calculated", "desorption": {"log10_prefactor_per_second_at_250_C": 17.6, "log10_rate_constant_per_second": {"r²SCAN+rVV10": [8.8, 10.5, 11.6], "rev-vdW-DF2": [10.3, 12.7], "optB88-vdW": [6.3, 8.5, 9.9], "HSE06-D3(BJ)": [7.9, 9.8, 11.0], "ωB97M-V": [8.4, 10.2, 11.4]}}}, "fastest_reaction_by_r²SCAN+rVV10_at_250_C": {"equation": "O–H* + Ru(tmm)(CO)₃ → O–Ru(CO)₃(tmm·H)*", "doubts": ["Some of these results are doubtful; see the notes after them."], "sort": "addition of the face's O–H to its tmm ligand and its Ru", "lengths_at_its_top_Å": {"O–H, parting": 1.51, "H–C, forming": 1.3, "Ru–O, forming": 3.41}, "bader_charge_of_the_gas's_atoms_at_its_end_e": 0.73, "barrier_eV": {"r²SCAN+rVV10": 1.03, "rev-vdW-DF2": 0.96, "optB88-vdW": 0.96, "HSE06-D3(BJ)": 1.05, "ωB97M-V": 1.02, "spread": "0.09 eV (9%)"}, "reaction_energy_eV": {"r²SCAN+rVV10": -1.23, "rev-vdW-DF2": -1.05, "optB88-vdW": -1.39, "ωB97M-V": -1.33}, "vibrations": "calculated", "log10_prefactor_per_second_at_250_C": 12.0, "notes_on_the_results": {"doubts": ["By r²SCAN+rVV10 at 250 °C its product mostly falls back, so its rate rests on the assumed further step, and would be higher if that is quicker.", "Its reaction energy is that of a lower form of the product, to which no way was calculated."]}}, "other_reactions": [{"equation": "Ru(tmm)(CO)₃ → Ru(tmm)(CO)₂* + CO", "doubts": ["Some of these results are doubtful; see the notes after them."], "r²SCAN+rVV10": {"reaction_energy_with_the_by_product_in_the_gas_eV": 0.93}, "notes_on_the_results": {"doubts": ["Its saddle is very loose, or another motion's."]}}]}}, "inhibitor_on_the_clean_surfaces": {"H-terminated Si": {"cell": "1.18 nm², 80 atoms before the gas, 2×2 k-points and 540 eV", "whole_molecule": {"held_by": "no bond or hydrogen bond, going by distances", "shortest_distances_Å": {"its O to the face's Si": 3.16}, "binding_energy_eV": {"r²SCAN+rVV10": -0.36, "rev-vdW-DF2": -0.32, "optB88-vdW": -0.42, "HSE06-D3(BJ)": -0.36, "ωB97M-V": -0.43, "spread": "0.11 eV (31%)"}, "vibrations": "calculated", "desorption": {"log10_rate_constant_per_second": {"r²SCAN+rVV10": [12.8, "at once", "at once"], "rev-vdW-DF2": ["at once", "at once", "at once"], "optB88-vdW": [12.1, 12.8, "at once"], "HSE06-D3(BJ)": [12.8, "at once", "at once"], "ωB97M-V": [12.0, 12.7, "at once"]}}}, "fastest_reaction_by_r²SCAN+rVV10_at_250_C": {"equation": "Si–H* + AcOH → Si–OAc* + H₂", "sort": "coupling of its O–H with the face's Si–H, which frees H₂", "lengths_at_its_top_Å": {"Si–H, parting": 1.71, "O–H, parting": 1.18, "H–H, forming": 1.04, "O–Si, forming": 1.85}, "barrier_eV": {"r²SCAN+rVV10": 1.1, "rev-vdW-DF2": 1.06, "optB88-vdW": 1.12, "ωB97M-V": 1.42}, "top_eV": {"r²SCAN+rVV10": 0.74, "rev-vdW-DF2": 0.73, "optB88-vdW": 0.7, "HSE06-D3(BJ)": 0.83, "ωB97M-V": 0.99, "spread": "0.29 eV (39%)"}, "reaction_energy_with_the_by_product_in_the_gas_eV": {"r²SCAN+rVV10": -0.71, "rev-vdW-DF2": -0.71, "optB88-vdW": -0.84, "HSE06-D3(BJ)": -0.61, "ωB97M-V": -0.74, "spread": "0.23 eV (32%)"}, "desorption_barrier_of_the_by_product_eV": {"r²SCAN+rVV10": 0.05, "rev-vdW-DF2": 0.06, "optB88-vdW": 0.08, "HSE06-D3(BJ)": 0.07, "ωB97M-V": 0.07, "spread": "0.03 eV"}, "vibrations": "calculated", "log10_prefactor_per_second_at_250_C": 11.8}, "log10_rate_of_the_fastest_reaction_per_site_per_second": {"r²SCAN+rVV10": [-7.1, -5.5, -4.4], "rev-vdW-DF2": [-7.0, -5.5, -4.4], "optB88-vdW": [-6.6, -5.1, -4.1], "HSE06-D3(BJ)": [-8.1, -6.3, -5.1], "ωB97M-V": [-7.9, -6.4]}, "other_reactions": [{"equation": "AcOH → OAc* + H*, by O–H scission, opening one of the face's Si–Si bonds", "r²SCAN+rVV10": {"top_eV": 1.09, "reaction_energy_eV": -0.78}}, {"equation": "AcOH → C₂H₄O₂*, with new covalent bonds", "doubts": ["Some of these results are doubtful; see the notes after them."], "r²SCAN+rVV10": {"reaction_energy_eV": -0.66}, "notes_on_the_results": {"doubts": ["Its reaction energy is that of a lower form of the product, to which no way was calculated."]}}]}, "SiO₂": {"cell": "1.45 nm², 101 atoms before the gas, 1×1 k-points and 540 eV", "whole_molecule": {"held_by": "2 hydrogen bonds between its O and the face's H and 1 hydrogen bond between its H and the face's O", "shortest_distances_Å": {"its O to the face's H": 1.74, "its H to the face's O": 1.82}, "bader_charge_of_the_bound_molecule_e": 0.03, "binding_energy_eV": {"r²SCAN+rVV10": -1.1, "rev-vdW-DF2": -1.05, "optB88-vdW": -1.18, "HSE06-D3(BJ)": -1.12, "ωB97M-V": -1.06, "spread": "0.13 eV (12%)"}, "vibrations": "calculated", "desorption": {"log10_prefactor_per_second_at_250_C": 17.8, "log10_rate_constant_per_second": {"r²SCAN+rVV10": [5.9, 8.2, 9.7], "rev-vdW-DF2": [6.5, 8.7], "optB88-vdW": [4.9, 7.4, 9.0], "HSE06-D3(BJ)": [5.7, 8.0, 9.6], "ωB97M-V": [6.4, 8.6, 10.0]}}}, "fastest_reaction_by_r²SCAN+rVV10_at_250_C": {"equation": "OH* + AcOH → OAc* + H₂O", "sort": "condensation of its O–H with the face's O–H group", "lengths_at_its_top_Å": {"O–H, parting": 1.17, "Si–O, parting": 1.78, "H–O, forming": 1.22, "Si–O, forming": 1.84}, "barrier_eV": {"r²SCAN+rVV10": 1.08, "rev-vdW-DF2": 1.09, "optB88-vdW": 1.15, "HSE06-D3(BJ)": 1.16, "ωB97M-V": 1.15, "spread": "0.08 eV (7%)"}, "top_eV": {"r²SCAN+rVV10": -0.02, "rev-vdW-DF2": 0.04, "optB88-vdW": -0.04, "HSE06-D3(BJ)": 0.04, "ωB97M-V": 0.09, "spread": "0.13 eV"}, "reaction_energy_with_the_by_product_in_the_gas_eV": {"r²SCAN+rVV10": 0.02, "rev-vdW-DF2": 0.08, "optB88-vdW": -0.01, "HSE06-D3(BJ)": 0.03, "ωB97M-V": -0.02, "spread": "0.10 eV"}, "the_same_with_the_product_settled_to_a_lower_form_which_the_rates_do_not_use_eV": {"r²SCAN+rVV10": -0.14, "rev-vdW-DF2": -0.14, "optB88-vdW": -0.2, "HSE06-D3(BJ)": -0.17, "ωB97M-V": -0.16, "spread": "0.06 eV (43%)"}, "desorption_barrier_of_the_by_product_eV": {"r²SCAN+rVV10": 0.55, "rev-vdW-DF2": 0.53, "optB88-vdW": 0.59, "HSE06-D3(BJ)": 0.54, "ωB97M-V": 0.48, "spread": "0.11 eV (20%)"}, "vibrations": "calculated", "log10_prefactor_per_second_at_250_C": 12.2}, "log10_rate_of_the_fastest_reaction_per_site_per_second": {"r²SCAN+rVV10": [-0.1, 0.0, 0.0], "rev-vdW-DF2": [-0.7, -0.6, -0.6], "optB88-vdW": [-0.5, 0.1, 0.1], "HSE06-D3(BJ)": [-0.9, -0.6, -0.6], "ωB97M-V": [-1.3, -1.1, -0.9], "spread": [1.2, 1.2, 1.0]}, "other_reactions": [{"equation": "AcOH → OAc* + H*, by O–H scission, opening one of the face's Si–O bonds", "doubts": ["Its top is the highest structure on the lowest way through all that DFT's search calculated, and may be no true saddle.", "Some of these results are doubtful; see the notes after them."], "r²SCAN+rVV10": {"top_eV": -0.06, "reaction_energy_eV": -0.92}, "notes_on_the_results": {"doubts": ["At 250 °C its product mostly falls back.", "Its top has no imaginary vibration among the atoms that were moved, so it's very flat, or needs more of the face to move."]}}]}}, "inhibitor_layers": {"H-terminated Si": {"form": "a layer of C₂H₃O₂ from AcOH, held by O–Si bonds, in place of some of the face's H (AcOH + H* → C₂H₃O₂* + H₂)", "molecules_in_the_cell": 8, "molecules_per_nm2": 6.8, "height_Å": 4.3, "bonds_to_the_face": {"O–Si": {"for_each_molecule": 1.0, "mean_Å": 1.7}}, "share_of_the_face_hidden_from_above": 0.98, "widest_opening_from_above_Å": 0.3, "widest_opening_with_one_missing_Å": 2.6, "energy_of_adding_the_first_eV": {"r²SCAN+rVV10": -0.71, "rev-vdW-DF2": -0.71, "optB88-vdW": -0.84, "HSE06-D3(BJ)": -0.61, "ωB97M-V": -0.74, "spread": "0.23 eV (32%)"}, "notes_on_the_results": {"doubts": ["By r²SCAN+rVV10 this form wouldn't be taken up in 100 s at 100 Pa and then stay for a second, between 100 and 300 °C, so the layer may not form."]}}, "SiO₂": {"form": "a layer of C₂H₃O₂ from AcOH, held by O–Si bonds, in place of some of the face's OH (AcOH + OH* → C₂H₃O₂* + H₂O)", "molecules_in_the_cell": 5, "molecules_per_nm2": 3.4, "height_Å": 2.2, "bonds_to_the_face": {"O–Si": {"for_each_molecule": 1.0, "mean_Å": 1.65}}, "hydrogen_bonds": {"the face's O–H to its O": {"for_each_molecule": 0.2, "mean_Å": 1.73}}, "share_of_the_face_hidden_from_above": 0.6, "widest_opening_from_above_Å": 4.5, "widest_opening_with_one_missing_Å": 7.0, "face's_protons_left_in_the_cell": {"O–H": 1}, "energy_of_adding_the_first_eV": {"r²SCAN+rVV10": -0.14, "rev-vdW-DF2": -0.14, "optB88-vdW": -0.2, "HSE06-D3(BJ)": -0.17, "ωB97M-V": -0.16, "spread": "0.06 eV (43%)"}, "loss_by_heat": {"equation": "C₂H₃O₂* + H* → AcOH", "doubts": ["Some of these results are doubtful; see the notes after them."], "top_eV": {"r²SCAN+rVV10": 1.04, "rev-vdW-DF2": 0.92, "optB88-vdW": 0.96, "HSE06-D3(BJ)": 1.13, "ωB97M-V": 1.04, "spread": "0.21 eV (20%)"}, "reaction_energy_with_the_by_product_in_the_gas_eV": {"rev-vdW-DF2": 1.35, "optB88-vdW": 1.54, "HSE06-D3(BJ)": 1.57, "ωB97M-V": 1.6}, "vibrations": "calculated", "log10_rate_per_molecule_per_second": {"r²SCAN+rVV10": [0.2, 3.3, 5.2], "rev-vdW-DF2": [2.6, 4.8, 6.3], "optB88-vdW": [0.8, 3.9, 5.8], "HSE06-D3(BJ)": [0.0, 2.8, 4.6], "ωB97M-V": [0.0, 3.3, 5.2], "spread": [2.6, 2.0, 1.7]}, "notes_on_the_results": {"doubts": ["The step C₂H₃O₂* + H* → AcOH uses up a cell's 1 remaining acidic H, so by itself it can take at most 1 of its 5 molecules, and only thins the layer.", "The layer is crowded, in that its weakest molecule gains 0.3 eV less than a lone one in r²SCAN+rVV10. Any one molecule's loss can relieve that, so a fast loss may only thin the layer."]}}, "loss_by_H₂": {"equation": "C₂H₃O₂* + H₂ → AcOH + H*", "doubts": ["Some of these results are doubtful; see the notes after them."], "top_eV": {"optB88-vdW": 1.64, "HSE06-D3(BJ)": 1.6, "ωB97M-V": 1.76}, "reaction_energy_with_the_by_product_in_the_gas_eV": {"r²SCAN+rVV10": 1.15, "rev-vdW-DF2": 1.04, "optB88-vdW": 1.22, "HSE06-D3(BJ)": 1.04, "ωB97M-V": 1.14, "spread": "0.18 eV (16%)"}, "vibrations": "calculated", "log10_rate_per_molecule_per_second": {"r²SCAN+rVV10": [-16.6, -12.8, -10.3], "rev-vdW-DF2": [-16.5, -12.8, -10.2], "optB88-vdW": [-17.3, -13.4], "HSE06-D3(BJ)": [-16.8, -13.0, -10.4], "ωB97M-V": [-18.7, -14.5]}, "notes_on_the_results": {"doubts": ["The layer is crowded, in that its weakest molecule gains 0.3 eV less than a lone one in r²SCAN+rVV10. Any one molecule's loss can relieve that, so a fast loss may only thin the layer."]}}}}, "precursor_on_a_full_layer": {"H-terminated Si": "It wasn't calculated, since this layer isn't shown to stay at any of these temperatures, by any of the methods.", "SiO₂": {"note": "These take the layer as given, though r²SCAN+rVV10 doesn't show it to stay at 150 or 250 or 350 °C.", "cell": "1.45 nm², with 126 atoms in the slab and its layer, 1×1 k-points and a cutoff of 540 eV", "whole_molecule": {"held_by": "no bond or hydrogen bond, going by distances", "shortest_distances_Å": {"its C to an inhibitor's O": 3.03}, "height_of_its_Ru_above_the_undisturbed_layer's_highest_heavy_atom_Å": 0.7, "bader_charge_of_the_bound_molecule_e": 0.01, "binding_energy_eV": {"r²SCAN+rVV10": -0.61, "rev-vdW-DF2": -0.54, "optB88-vdW": -0.8, "HSE06-D3(BJ)": -0.64, "ωB97M-V": -0.66, "spread": "0.26 eV (43%)"}, "vibrations": "estimated", "desorption": {"log10_prefactor_per_second_at_250_C": 17.6, "log10_rate_constant_per_second": {"r²SCAN+rVV10": [11.6, 12.8, "at once"], "rev-vdW-DF2": [12.5, "at once", "at once"], "optB88-vdW": [9.4, 12.0], "HSE06-D3(BJ)": [11.2, 12.4, "at once"], "ωB97M-V": [12.3, "at once"]}}}, "fastest_reaction_by_r²SCAN+rVV10_at_250_C": {"equation": "[C₂H₃O₂]* + Ru(tmm)(CO)₃ → [C₂H₃O₂]Ru(tmm)(CO)₂* + CO, where the inhibitor's group is in square brackets", "doubts": ["Some of these results are doubtful; see the notes after them."], "sort": "an attack at a lone pair of the inhibitor's O", "lengths_at_its_top_Å": {"Ru–C, parting": 2.78, "Ru–O, forming": 2.63}, "barrier_eV": {"r²SCAN+rVV10": 1.86, "rev-vdW-DF2": 1.84, "optB88-vdW": 1.81, "HSE06-D3(BJ)": 1.89, "ωB97M-V": 1.73, "spread": "0.16 eV (9%)"}, "reaction_energy_with_the_by_product_in_the_gas_eV": {"r²SCAN+rVV10": 0.91, "rev-vdW-DF2": 0.96, "optB88-vdW": 0.74, "HSE06-D3(BJ)": 0.88, "ωB97M-V": 0.65, "spread": "0.31 eV (34%)"}, "desorption_barrier_of_the_by_product_eV": {"r²SCAN+rVV10": 0.15, "rev-vdW-DF2": 0.15, "optB88-vdW": 0.23, "HSE06-D3(BJ)": 0.18, "ωB97M-V": 0.17, "spread": "0.08 eV (53%)"}, "vibrations": "estimated", "notes_on_the_results": {"doubts": ["Its saddle wasn't followed down to the reactants and the products."]}}, "log10_rate_of_the_fastest_reaction_per_site_per_second": {"r²SCAN+rVV10": [-15.7, -12.7, -10.7], "rev-vdW-DF2": [-16.3, -13.2, -11.1], "optB88-vdW": [-12.9, -10.5, -8.8], "HSE06-D3(BJ)": [-15.6, -12.6, -10.6]}, "other_reactions": [{"equation": "O–H* + Ru(tmm)(CO)₃ → O–Ru(CO)₃(tmm·H)*", "doubts": ["Some of these results are doubtful; see the notes after them."], "notes_on_the_results": {"doubts": ["At 250 °C its product mostly falls back.", "Its saddle wasn't followed down to the reactants and the products.", "Other bonds changed too, or an inhibitor was pushed up, and the energies include that."]}}]}}, "precursor_on_a_layer_with_one_molecule_missing": {"H-terminated Si": "It wasn't calculated, since this layer isn't shown to stay at any of these temperatures, by any of the methods.", "SiO₂": {"note": "These take the layer as given, though r²SCAN+rVV10 doesn't show it to stay at 150 or 250 or 350 °C.", "cell": "1.45 nm², with 121 atoms in the slab and its layer, 1×1 k-points and a cutoff of 540 eV", "whole_molecule": {"held_by": "no bond or hydrogen bond, going by distances", "shortest_distances_Å": {"its O to an inhibitor's C": 2.84}, "height_of_its_Ru_above_the_undisturbed_layer's_highest_heavy_atom_Å": 0.1, "bader_charge_of_the_bound_molecule_e": 0.0, "binding_energy_eV": {"r²SCAN+rVV10": -0.65, "rev-vdW-DF2": -0.53, "optB88-vdW": -0.79, "HSE06-D3(BJ)": -0.65, "ωB97M-V": -0.69, "spread": "0.26 eV (40%)"}, "vibrations": "estimated", "desorption": {"log10_prefactor_per_second_at_250_C": 17.6, "log10_rate_constant_per_second": {"r²SCAN+rVV10": [11.2, 12.4, "at once"], "rev-vdW-DF2": [12.6, "at once", "at once"], "optB88-vdW": [9.5, 11.0, 12.1], "HSE06-D3(BJ)": [11.1, 12.4, "at once"], "ωB97M-V": [10.6, 12.0, 12.9], "spread": [null, null]}}}, "fastest_reaction_by_r²SCAN+rVV10_at_250_C": {"equation": "O–H* + Ru(tmm)(CO)₃ → O–Ru(CO)₃(tmm·H)*", "doubts": ["Some of these results are doubtful; see the notes after them."], "sort": "addition of the face's O–H to its tmm ligand and its Ru", "lengths_at_its_top_Å": {"O–H, parting": 1.6, "H–C, forming": 1.23, "Ru–O, forming": 2.99}, "barrier_eV": {"r²SCAN+rVV10": 1.44, "rev-vdW-DF2": 1.32, "optB88-vdW": 1.26, "HSE06-D3(BJ)": 1.42, "ωB97M-V": 1.42, "spread": "0.18 eV (12%)"}, "top_eV": {"r²SCAN+rVV10": 0.79, "rev-vdW-DF2": 0.79, "optB88-vdW": 0.47, "HSE06-D3(BJ)": 0.77, "ωB97M-V": 0.73, "spread": "0.32 eV (41%)"}, "reaction_energy_eV": {"rev-vdW-DF2": -0.29, "optB88-vdW": -0.68, "HSE06-D3(BJ)": -0.39, "ωB97M-V": -0.5}, "vibrations": "calculated and estimated", "log10_prefactor_per_second_at_250_C": 12.5, "notes_on_the_results": {"doubts": ["By r²SCAN+rVV10 at 250 °C its product mostly falls back, so its rate rests on the assumed further step, and would be higher if that is quicker."]}}, "log10_rate_of_the_fastest_reaction_per_site_per_second": {"r²SCAN+rVV10": [-10.7, -10.4, -10.7], "rev-vdW-DF2": [-11.3, -11.0], "optB88-vdW": [-7.0, -8.0, -8.0], "HSE06-D3(BJ)": [-10.5], "ωB97M-V": [-9.9, -9.8, -8.6]}, "other_reactions": [{"equation": "Ru(tmm)(CO)₃ → Ru(tmm)(CO)₂* + CO", "r²SCAN+rVV10": {"top_eV": 1.25, "reaction_energy_with_the_by_product_in_the_gas_eV": 1.31}}, {"equation": "[C₂H₃O₂]* + Ru(tmm)(CO)₃ → [C₂H₃O₂]Ru(tmm)(CO)₂* + CO, where the inhibitor's group is in square brackets", "doubts": ["Some of these results are doubtful; see the notes after them."], "r²SCAN+rVV10": {"reaction_energy_with_the_by_product_in_the_gas_eV": 0.98}, "notes_on_the_results": {"doubts": ["Its saddle wasn't followed down to the reactants and the products."]}}]}}, "comparison": {"about": "These are calculated steps on ideal slabs, and no forecast of whether or where a film grows, even where the methods agree. A rule that we built on such steps called 22 of 50 published cases of selective deposition rightly (44%), where always saying “no selectivity” gets 25. What follows comes from the same states as the rates above. The precursor's uptake is how often an empty site gains it for at least a second. Where the bound molecule stays that long, every collision is assumed to count, less any that a calculated saddle before that state turns back. Otherwise it's the collisions times the chance of its likeliest reaction that leaves its central atom there. It has a range where a product can fall back or carry that atom off, or where the whole molecule, if it ignored its neighbours, would fill most sites but leaves within a second, as the further step that uses that state up takes a second or no time. Where r²SCAN+rVV10 has a by-product leave within that second, its calculated exit is the further step, and gives no range. By our own criterion the inhibitor stays where a lone molecule takes the layer's form within 100 s at 100 Pa, and then can't return to the gas within a second. A form that loses an H to a metal, or an acidic one to a bare metallic nitride's N or a metal's adsorbed O (whose hop to the metal is assumed), stays instead unless it's over 0.2 eV uphill in free energy, with that H adsorbed or gone as H₂ at 0.1 Pa, and always where we lack the H's energy. The layer is then taken to be complete, unless heat removes one of its molecules, or takes one over the top of a scission on a metal (other than a β hydrogen's), within a second, which may only thin it, and the precursor then has no rate. Nor has it where a form that wouldn't last crosses such a top, or loses one of two fragments other than H, sooner than it returns to the gas. Otherwise, where no form stays the surface is taken to be clean, though a few molecules may still break there, and where only another form does, whose layer wasn't calculated, the precursor has no rate. A layer is full by our own cut-off on what a further molecule gains, and a missing molecule's site is as it was before the inhibitor came. Further bonds, cross-links and reactions of a molecule's leftover ligands are left out, and only a few sorts of loss were searched. A form that has given off a by-product is assumed not to return, though on a hydroxylated oxide it might, by taking a neighbouring OH's proton.", "the_inhibitor's_fate": {"H-terminated Si": {"r²SCAN+rVV10": ["reacts too slowly to stay", "reacts too slowly to stay", "reacts too slowly to stay"], "rev-vdW-DF2": ["reacts too slowly to stay", "reacts too slowly to stay", "reacts too slowly to stay"], "optB88-vdW": ["reacts too slowly to stay", "reacts too slowly to stay", "reacts too slowly to stay"], "HSE06-D3(BJ)": ["reacts too slowly to stay", "reacts too slowly to stay", "reacts too slowly to stay"], "ωB97M-V": ["reacts too slowly to stay", "reacts too slowly to stay", "reacts too slowly to stay"]}, "SiO₂": {"r²SCAN+rVV10": ["is thinned by heat", "is thinned by heat", "is thinned by heat"], "rev-vdW-DF2": ["is thinned by heat", "is thinned by heat", "is thinned by heat"], "optB88-vdW": ["is thinned by heat", "is thinned by heat", "is thinned by heat"], "HSE06-D3(BJ)": ["stays", "is thinned by heat", "is thinned by heat"], "ωB97M-V": ["is thinned by heat", "is thinned by heat", "is thinned by heat"]}}, "log10_of_the_precursor's_uptake_on_H-terminated Si_over_that_on_SiO₂": {"without the inhibitor": {"r²SCAN+rVV10": ["-6.1 to -3.5"], "rev-vdW-DF2": [-9.1, "-6.9 to -5.2", "-5.4 to -1.9"], "optB88-vdW": [-11.9, "-9.2 to -7.5", "-7.3 to -3.9"], "HSE06-D3(BJ)": [-9.6, "-7.3 to -5.8", "-5.8 to -2.4"], "ωB97M-V": [-10.5, -7.7, "-6.3 to -4.2"]}}, "at_250_C": {"the inhibitor": "By r²SCAN+rVV10, on H-terminated Si the inhibitor reacts too slowly to stay, and on SiO₂ it is thinned by heat. On SiO₂ heat removes a better-held molecule of the layer in about 10^-3 s (C₂H₃O₂* + H* → AcOH, +1.6 eV), but that uses up the acidic H, and so only thins it. What that leaves can differ from the calculated gap.", "without the inhibitor": "By r²SCAN+rVV10, on H-terminated Si the precursor is taken up by reacting (Si–H* + Ru(tmm)(CO)₃ → Si–Ru(CO)₃(tmm·H)*), at under 10^-10 s⁻¹. On H-terminated Si the top is no saddle, so the rate is rough. On SiO₂ the precursor is taken up by reacting (O–H* + Ru(tmm)(CO)₃ → O–Ru(CO)₃(tmm·H)*), at about 10^-4 s⁻¹. Its calculated uptake is at least tenfold faster on SiO₂ by all 5 methods."}}}